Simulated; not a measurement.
{"formula": "YNiZn2", "space_group": "Cmcm", "property": "electric field gradients and quadrupole couplings", "method": {"name": "r²SCAN", "program": "our DFT code", "known_error": "In our tests on 74 crystals, 83 quadrupole couplings of various elements lay typically 10% from the measured ones, and within 25% four times in five, though small ones can be far off."}, "notes": ["The gradients are for atoms at rest. Vzz is the tensor's principal value of largest size. A coupling is the size of eQVzz/h, for the isotope's tabulated quadrupole moment Q (Stone, IAEA, INDC(NDS)-0833, 2021).", "The gradient at Ni is less sure than the known error says. In our repeats of gradients over 0.3 × 10²¹ V/m² that passed our other checks, our DFT code's and VASP's sizes differed by over a quarter at 17 of 48 sites of Ni and 12 of 44 of Ir, against 4% of all others."], "caution": "Some of these results are doubtful; see the notes after them.", "values": {"sites": {"Y": {"Vzz_1e21_V_per_m2": 3.96, "asymmetry": 0.09}, "Ni": {"Vzz_1e21_V_per_m2": 5.98, "asymmetry": 0.08, "isotope": "61Ni", "quadrupole_coupling_size_MHz": 23.4, "highest_NQR_line_MHz": 11.7}, "Zn": {"Vzz_1e21_V_per_m2": -2.59, "asymmetry": 0.95, "Vzz_axis": "along c", "isotope": "67Zn", "quadrupole_coupling_size_MHz": 7.65, "highest_NQR_line_MHz": 2.04}}}, "structure": {"cell": {"a": 3.974, "b": 9.378, "c": 7.186}, "sites": [["Y", "4c", 0, 0.0629, 0.25], ["Ni", "4c", 0, 0.7798, 0.25], ["Zn", "8f", 0, 0.3487, 0.055]], "relaxed_in": "r²SCAN", "starting_structure": "a calculated one from the Open Quantum Materials Database"}, "ground_state": {"method": "r²SCAN", "program": "our DFT code", "energy_above_hull_meV_per_atom": 4, "magnetic_order": "none"}, "notes_on_the_results": {"notes": ["At Y and Ni, a coarser mesh of k-points may change the gradient by up to a quarter, or by 0.04 × 10²¹ V/m² where it is small.", "Where the asymmetry is near 1, Vzz's sign and axis say little."]}, "run_times": {"this_property": ["Our DFT code, r²SCAN single point with electric field gradients, 2 runs (8 atoms): 17 s (1,470 k-points) and 24 s (2,880 k-points) on 16 vCPUs (AMD EPYC)."]}}